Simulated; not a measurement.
{"material": "amorphous Si₆₃Mg₃₇ oxynitride with 30% N", "nominal_atomic_percent": {"Mg": 15.31, "N": 17.59, "O": 41.04, "Si": 26.06}, "how_its_cells_were_made": "The learned potential PET-MAD-S 1.6 cooled 6 melts of about 102 atoms (starting temperature 3400 to 4000 K) at 75 to 88 K/ps, with its pressure corrected to DFT's, to 45% of their starting temperature, and then to 300 K in a few ps. VASP, in r²SCAN+rVV10 without spin, then relaxed each glass's atoms and volume at 0 K. Springs kept the hot anions from pairing. So fast a quench leaves more disorder than a real glass has, and the composition may really crystallise or unmix.", "cells": 6, "density": {"method": "The volume that VASP's r²SCAN+rVV10 gave after the learned potential's quench.", "known_error": "It was 4% from the measured density (root mean square) in 45 oxide glasses and dense films.", "g_per_cm3": 2.81}, "thermal_conductivity": {"method": "Calculated by the harmonic theory of Allen and Feldman, in r²SCAN+rVV10 without spin, by our plane-wave PAW DFT code. That relaxed each cell's atoms again at its volume, to 0.003 eV/Å, and found its force constants by perturbation theory, at 500 eV and Γ. They were interpolated to 4×4×4 wavevectors, with the long-ranged forces of the Born charges. A mode's diffusivity sums its couplings to the others by the heat flux, and we gave that sum's delta function a Gaussian's standard deviation of 1.4 to 1.5 meV, which is four spacings of the lower half of the modes. The modes have Bose–Einstein statistics, and the structure is frozen at every temperature. Anharmonicity, the long free paths of sound waves, any electrons' heat and a film's interfaces are left out.", "known_error": "It usually reads low, and it failed its check on films. For about 55 bulk oxide glasses at room temperature, it gave a median 0.8 of the measured value, and 0.65 to 1.1 for eight in ten. About a quarter of those were measured as diffusivities, which we multiplied by our own heat capacities. For 19 oxide and nitride films the median was 0.8 too, but that range was 0.5 to 1.6, and it predicted the changes between one laboratory's films no better than assuming none. In–Zn and In–Ga–Zn oxides read 0.45 to 0.75, and no oxide of Hf or Zr could be checked. Other temperatures are nearly unchecked, and the cold values can be much lower still, as Si₃N₄'s was at 100 K.", "numerical_tests": "In tests on three to fourteen oxide cells each, other k-points, a higher cutoff or HSE06 moved the value at 300 K by under 2%. Twice the atoms moved Al₂O₃'s by 2%, and SiO₂'s by −1 ± 8%. VASP's force constants, with our own sum, agreed within 3% in two cells.", "cautions": ["Some of these results are doubtful; see the notes after them."], "at_300_k_w_per_m_k": 1.11, "its_standard_error_over_the_cells": 0.02, "by_cell_at_300_k_w_per_m_k": {"1": 1.07, "2": 1.07, "3": 1.19, "4": 1.12, "5": 1.09, "6": 1.13}, "thermal_diffusivity_at_300_k_mm2_per_s": 0.511, "by_temperature_w_per_m_k": {"100 K": 0.483, "150 K": 0.725, "200 K": 0.897, "250 K": 1.02, "300 K": 1.11, "400 K": 1.23, "500 K": 1.3, "600 K": 1.35}, "notes_on_the_results": {"cautions": ["In cell 4, halving or doubling the Gaussian changes the value at 100 K by 10%."]}}, "minimum_thermal_conductivity": {"method": "Cahill and Pohl's formula, for comparison, with the speeds of sound from Voigt's averages of VASP's r²SCAN+rVV10 elastic constants. For those a learned potential proposed how the ions follow a strain.", "known_error": "For about 75 oxides and nitrides, the value at 300 K was a median 1.0 times the measured one, and 0.7 to 1.6 for eight in ten. Such cells' Young's moduli average about a fifth under the measured ones, so the speeds are probably a tenth low.", "longitudinal_and_transverse_speeds_km_per_s": [7.38, 4.18], "at_300_k_w_per_m_k": 1.3, "at_high_temperature_w_per_m_k": 1.7}, "thermodynamics": {"method": "Our harmonic sums over the same r²SCAN+rVV10 modes of our DFT code, at constant volume.", "known_error": "They weren't checked against measurements. They leave out anharmonicity, expansion, the glass transition and the configurational entropy.", "heat_capacity_j_per_g_k": {"100 K": 0.245, "150 K": 0.414, "200 K": 0.558, "250 K": 0.677, "300 K": 0.773, "400 K": 0.914, "500 K": 1.0, "600 K": 1.06}, "vibrational_entropy_at_300_k_j_per_k_and_mole_of_atoms": 13.5, "zero_point_energy_mev_per_atom": 96.7}, "vibrations": {"method": "Our sums over the same harmonic r²SCAN+rVV10 modes and Allen–Feldman diffusivities of our DFT code, with the cells pooled. A participation ratio is 1 where all atoms share a mode's energy equally.", "known_error": "They weren't checked against measurements. In four cells of various glasses, VASP's wavenumbers agreed within about 5 cm⁻¹ (root mean square). So small a cell describes the lowest band poorly, and overstates a localised mode's participation ratio.", "columns": ["per cent of the modes", "their mean diffusivity in mm²/s", "per cent of the conductivity at 300 K", "their mean participation ratio at Γ", "per cent of the infrared intensity at Γ, by the Born charges of every cell"], "by_wavenumber_per_cm": {"0 to 100": [3.1, 1.139, 11.0, 0.34, 0.3], "100 to 200": [11.6, 0.71, 24.8, 0.42, 2.2], "200 to 300": [14.4, 0.593, 23.9, 0.43, 3.6], "300 to 400": [14.0, 0.507, 17.7, 0.46, 5.9], "400 to 500": [12.6, 0.41, 11.2, 0.46, 9.8], "500 to 600": [9.5, 0.311, 5.4, 0.37, 8.4], "600 to 700": [6.3, 0.21, 2.0, 0.3, 4.6], "700 to 800": [5.7, 0.161, 1.1, 0.23, 7.9], "800 to 900": [6.3, 0.163, 0.9, 0.16, 18.4], "900 to 1000": [7.1, 0.198, 1.0, 0.18, 19.1], "1000 to 1100": [5.8, 0.221, 0.7, 0.15, 12.7], "1100 to 1200": [3.1, 0.206, 0.3, 0.09, 6.1], "1200 to 1300": [0.4, 0.105, 0.0, 0.03, 1.0]}}, "dielectric_response": {"method": "Perturbation theory in r²SCAN+rVV10 by our DFT code, on a shifted 2×2×2 mesh, with the ions' part from the harmonic modes at Γ. One soft mode can dominate that part in a cell, so these are medians over every cell.", "known_error": "These weren't themselves checked against measurements. In 356 oxide cells both constants were a median 2% above those of a method in VASP, whose static constant erred by about 25% against measured oxides. That one was 1.6 to 1.8 times too high for five of nine films with much La or Zr, and only 0.4 to 0.6 of the four highest measured constants, those of Nb₂O₅, SrTa₂O₆, LaLuO₃ and a bismuth borate.", "electronic_dielectric_constant": 2.95, "static_dielectric_constant": 7.85, "mean_born_charges_e": {"Mg": 2.07, "N": -2.15, "O": -1.82, "Si": 3.08}}, "run_times": ["r²SCAN+rVV10 relaxation, perturbation theory with a field and Allen–Feldman sums in our DFT code, 6 runs (99 to 104 atoms): 296 to 491 s each on 16 vCPUs (AMD EPYC)."]}